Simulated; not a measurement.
{"formula": "AgNiCo3O8", "space_group": "C2/m", "property": "band gap and magnetic moments under pressure", "method": {"name": "r²SCAN+U (U = 2.4 eV on Ni and 2.3 eV on Co), from cells of slightly less and more volume with the shape and atoms relaxed, at 0 K", "program": "dft", "known_error": "In our tests of r²SCAN on nine mostly stiff crystals without moments, the gap's dE/d ln V was on average 1.0 eV from the measured one and its dE/dP 7 meV per GPa, though a soft crystal's error per GPa can be many times that, and those tests say nothing of a magnet's slopes."}, "notes": ["The remaining notes are on the crystal's structure and ground state.", "In our tests on oxides, the gap in r²SCAN with a U missed measured ones by 0.5 eV on average, and was about as often too wide as too narrow.", "r²SCAN+U can choose the wrong magnetic order, or give one to a crystal that really has none.", "With a U, an order of the d orbitals can distort a crystal far more than it really does."], "structure": {"cell": {"a": 9.817, "b": 5.621, "c": 5.834, "beta": 112.4}, "sites": [["Ag", "2a", 0, 0, 0], ["Ni", "2d", 0, 0.5, 0.5], ["Co", "2c", 0, 0, 0.5], ["Co", "4f", 0.25, 0.25, 0.5], ["O", "4i", 0.207, 0, 0.6735], ["O", "4i", 0.2951, 0, 0.3291], ["O", "8j", 0.0451, 0.2398, 0.3141]], "relaxed_in": "r²SCAN+U (U = 2.4 eV on Ni and 2.3 eV on Co)", "starting_structure": "a calculated one, made by putting other elements into a structure from the Materials Project or the Crystallography Open Database and relaxing it with the learned potential PET-OMat"}, "values": {"gap_slope_with_pressure_meV_per_GPa": null, "gap_slope_with_log_volume_eV": null, "least_direct_gap_slope_with_log_volume_eV": null, "log_moment_slope_with_log_volume": 0.02, "hydrostatic_bulk_modulus_GPa": 80.9}, "ground_state": {"method": "r²SCAN+U", "program": "dft", "energy_above_hull_meV_per_atom": 108, "band_gap_eV": 0.06, "magnetic_order": "antiferromagnetic"}, "notes_on_the_results": {"notes": ["With 1% less and more volume (steps of 0.01 in ln V), and the shape and atoms relaxed, in the same magnetic order, the pressure changes by +0.82 and −0.80 GPa, which is a bulk modulus of 80.9 GPa. Each 1% of volume changes a by 0.13%, b by 0.13% and c by 0.42%, and the angles too.", "The r²SCAN+U gap falls under 0.05 eV, which counts as none, when squeezed, so no slope is given. From the squeezed cell to the stretched one, the conduction bands begin −0.015, 0.055 and 0.083 eV above the top of the valence bands.", "The integral of the spin density's size, which is 0.33 μB per atom, changes by +0.04% when squeezed and by +0.07% when stretched, so d ln m/d ln V is 0.02.", "The remaining notes are on the crystal's structure and ground state.", "The crystal's relaxation began in space group R-3m with 13 atoms in the primitive cell, and didn't keep that symmetry."]}, "run_times": {"this_property": ["r²SCAN+U relaxation in a fixed cell, 9 runs (26 atoms, 288 k-points, spin-polarised): from 92 s (1 step) to 3.5 min (4 steps) on 16 vCPUs (AMD EPYC), summing to 22 min.", "r²SCAN+U single point with band energies, 3 runs (26 atoms, 288 k-points, spin-polarised): from 86 s (bands at 147 k-points) to 2.1 min (bands at 219 k-points) on 16 vCPUs (AMD EPYC), summing to 5.3 min.", "Together these used 7.2 vCPU-hours."]}}